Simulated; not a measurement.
{"formula": "Mn2SiO4", "space_group": "Pnma", "property": "sound speeds, the Debye temperature, and rough estimates of the thermal conductivity", "method": {"name": "Christoffel's equation for sound, starting from the crystal as relaxed in r²SCAN+U (U = 1.7 eV on Mn)", "program": "dft", "run_in": "r²SCAN+U", "by_quantity": ["Debye temperature, longitudinal speed of sound, transverse speed of sound: r²SCAN+U, from the elastic constants"], "in_general": "The elastic constants, from strained cells in the ground state's own method, give the speeds and the Debye temperature. Cahill's model gives the conductivity of a glass, and Slack's formula a rough one for the crystal, with no scattering calculated and the anharmonicity guessed from Poisson's ratio. In our test on 51 measured crystals, with r²SCAN's elastic constants, Slack's was typically off by a factor of 2.6, either way. The ground state's own program gives the stresses. Our own scripts fit the elastic constants to them, and apply the published formulas."}, "structure": {"cell": {"a": 10.587, "b": 6.272, "c": 4.903}, "sites": [["Mn", "4a", 0, 0, 0], ["Mn", "4c", 0.219, 0.25, 0.4862], ["Si", "4c", 0.4034, 0.25, 0.927], ["O", "4c", 0.0467, 0.25, 0.7104], ["O", "4c", 0.4063, 0.25, 0.2576], ["O", "8d", 0.164, 0.5415, 0.2867]], "relaxed_in": "r²SCAN+U (U = 1.7 eV on Mn)", "starting_structure": "a measured one from the Crystallography Open Database"}, "values": {"longitudinal_sound_speed_of_a_polycrystal_in_km/s": 6.96, "shear_sound_speed_of_a_polycrystal_in_km/s": 3.58, "Debye_mean_of_the_sound_speeds_in_km/s": 3.99, "highest_sound_speed_in_any_direction_in_km/s": 7.85, "lowest_sound_speed_in_any_direction_in_km/s": 3.23, "acoustic_impedance_of_a_polycrystal_in_MRayl": 28.7, "Debye_temperature_from_the_elastic_constants_in_K": 525, "least_lattice_thermal_conductivity_at_300_K_by_Cahill's_model_in_W/(m_K)": 1.24, "lattice_thermal_conductivity_at_300_K_by_Slack's_formula_in_W/(m_K)": 2.9}, "notes_on_the_results": {"notes": ["Sound, from the elastic constants by the DFT code's r²SCAN+U: in a polycrystal 6.96 km/s lengthwise and 3.58 in shear, from a bulk modulus of 129 GPa, a shear modulus of 53.0 GPa and a density of 4.12 g/cm³. Its acoustic impedance is 28.7 MRayl.", "The three waves' speeds in km/s are 6.31, 3.66 and 3.23 along a; 7.17, 3.59 and 3.23 along b; 7.85, 3.66 and 3.59 along c. Over all directions they range from 3.23 to 7.85.", "Debye temperature: 525 K, from a mean speed of 3.99 km/s, which is over the single crystal's directions and weights the slowest waves most.", "Cahill's model gives 1.24 W/(m K) at 300 K for the conductivity that its lattice would have as a glass, which is roughly the least that it could have.", "Slack's formula gives 2.9 W/(m K) at 300 K, for 28 atoms in the primitive cell and a Grüneisen parameter of 1.90, which is only guessed from Poisson's ratio, 0.32. No scattering of phonons was calculated."]}, "run_times": {"this_calculation": ["r²SCAN+U relaxation in a fixed cell for the elastic constants, 7 runs (28 atoms, 60 k-points, spin-polarised): from 41 s (3 steps) to 2.2 min (5 steps) on 16 vCPUs (AMD EPYC), summing to 12 min."]}}